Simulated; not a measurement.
{"material": "amorphous SiO₂/largely crystalline HfO₂ with an oxide layer of 50% Sc and 50% Y", "family": "dipole layers between amorphous silica and largely crystalline hafnia", "design": {"dopant": "Y", "codopant": "Sc", "share": 50}, "added_cations_1e14_per_cm2": {"Sc": 3.63, "Y": 3.63}, "method": "Learned potentials made this structure. NEP89 quenched the two films, and PET-MAD relaxed them, and then, with every mass set to 25 u, melted the middle of the stack at 5000 K, held it at 3200 K for 4.5 ps, cooled it to 1400 K in 9 ps and then to 100 K, and relaxed it. r²SCAN at 500 eV (PAW, Γ point, dipole correction) then relaxed it for up to 12 steps, towards 0.12 eV/Å. Atoms tagged 0 stayed where the potentials put them, and those tagged 2 moved as one body. The undoped stacks' and crystalline oxides' values were calculated beforehand in the DFT code, with the same PAW files. A threshold shift is the vacuum step of a blank, which is the same stack with a layer of HfO₂, less this stack's.", "check_against_measurements": "This method missed its check: for six elements, differences between mean shifts were 0.32 V off, where 0.25 was allowed and predicting no change gives 0.44. That supports a large change's direction, and not its size. The other quantities are unchecked. Measured with Sc alone, in other stacks: −0.05 V for a whole film of its oxide, with fixed charge taken out (Adachi et al., ECS Transactions 11(4), 157, 2007). Measured with Y alone, in other stacks: −0.14 V for 0.1 nm of its oxide, and −0.22 V for 0.7 nm (Zheng et al., IEEE Transactions on Electron Devices, 2022).", "limits": "There is no silicon channel, gate metal or fixed charge, and the layer was put at the interface by hand. The potentials have no explicit long-range electrostatics. PET-MAD's energies favour large dipoles more than r²SCAN's do, so it probably exaggerates differences between layers. The slab's free faces can set its gap. The melt's height is fixed by an assumed volume for each oxide, which the added thickness mostly repeats.", "note": "This is one small glass. Its step scatters from glass to glass by 0.6 to 1.2 V, depending on the layer, so only the mean of many is a prediction. A state's shares are as the DFT code divides it among the atoms, and another division would give other shares.", "zero_of_the_shifts": "The blank only adds HfO₂ to HfO₂, which should shift nothing, yet its vacuum step lies 0.26 ± 0.05 V from that of the stack with no layer, for an unknown cause. So the zero of these shifts is unsure by about that much, and those from the blank were mostly more negative than the measured ones.", "threshold_shift_of_all_cells_V": {"mean": -0.287, "standard_error": 0.081, "cells": 128, "mean_from_the_stack_with_no_layer": -0.023}, "r2SCAN": {"vacuum_step_hafnia_less_silica_eV": -1.68, "slab_gap_eV": 3.76, "highest_filled_state_shares": {"Si": 0.01, "O": 0.95, "Hf": 0.04, "Sc": 0.0, "Y": 0.01}, "lowest_empty_state_shares": {"Si": 0.0, "O": 0.39, "Hf": 0.61, "Sc": 0.0, "Y": 0.0}, "threshold_shift_V": -0.152, "largest_force_left_eV_per_angstrom": 0.108, "dopants": {"Sc": {"effective_coordination_number": 4.31, "oxygen_bond_angstrom": 2.037, "share_of_its_oxygens_on_Si": 0.32, "share_of_its_oxygens_on_Hf": 0.68}, "Y": {"effective_coordination_number": 5.3, "oxygen_bond_angstrom": 2.287, "share_of_its_oxygens_on_Si": 0.59, "share_of_its_oxygens_on_Hf": 0.41}}, "Si_O_Si_bridges": 41, "oxygens_on_one_Si": 14, "O_O_bonds": 0}, "structure_from_the_learned_potentials": {"cell_angstrom": [10.5, 10.5, 29.0], "elements": "Si O O O O Si O Si O O O O O O O O Si O O O O Si Si O Si Si Si Si O O O O O O O O O Si O O O Si Si O O O Si O Si Si Si Si O O Si O O O O O O O Si Si O O Si Si O Si O O Hf O O O Hf O O Hf O Hf Hf Hf O O O Hf Hf Hf O O O O O O O O O O O Hf O Hf Hf O O O Hf Hf O Hf O Hf O O O O O Hf Hf O O O O O Hf O O O O Hf Hf O Hf O O O O O O O Hf Hf O O Sc Sc O O Sc Sc O Y Y O O O Y Y O O O O", "tags": "11111001100110100000000001110111011111111100100110011011011010110000000121211111112121121212121212212222112111111121222221222111221221112222122211111111111111111111", "positions_angstrom": [[4.355, 2.122, 10.755], [5.547, 2.874, 9.912], [9.802, 0.003, 12.712], [5.734, 10.384, 13.936], [7.87, 9.291, 15.741], [8.188, 0.898, 6.863], [1.486, 5.811, 5.215], [6.335, 9.586, 15.295], [1.922, 5.112, 12.275], [5.612, 6.841, 7.211], [10.018, 4.666, 8.474], [8.198, 3.41, 9.913], [7.462, 2.79, 16.396], [2.063, 1.444, 7.834], [8.797, 9.334, 10.383], [3.98, 1.221, 5.886], [5.26, 0.381, 6.457], [0.76, 6.857, 7.53], [5.217, 0.581, 8.057], [10.128, 4.132, 5.967], [8.543, 2.496, 7.19], [6.962, 6.324, 8.01], [1.515, 7.2, 6.124], [6.756, 0.891, 6.051], [4.861, 9.972, 9.165], [1.832, 4.283, 10.898], [9.605, 2.693, 10.447], [7.038, 2.61, 14.859], [9.312, 0.175, 5.889], [3.166, 0.86, 14.105], [6.366, 4.435, 11.72], [3.031, 3.139, 10.734], [3.102, 7.544, 6.337], [0.167, 8.272, 11.854], [4.178, 0.55, 10.232], [4.826, 1.862, 12.3], [6.234, 9.357, 9.869], [9.375, 1.451, 13.304], [1.56, 10.343, 10.022], [10.23, 1.624, 9.348], [6.522, 5.397, 9.302], [4.681, 1.204, 13.776], [1.259, 4.335, 5.928], [4.125, 8.691, 8.472], [1.752, 5.481, 9.755], [7.865, 5.227, 7.144], [2.407, 1.551, 6.204], [6.786, 6.462, 13.223], [6.235, 4.95, 13.261], [0.943, 5.465, 8.351], [9.067, 4.085, 7.223], [7.752, 9.181, 9.19], [4.787, 4.865, 13.945], [0.387, 9.993, 7.754], [9.328, 9.156, 11.921], [7.941, 1.48, 14.122], [1.448, 0.438, 5.508], [9.094, 2.225, 11.906], [9.995, 5.682, 13.638], [7.754, 7.709, 8.442], [0.388, 3.595, 10.821], [8.077, 10.421, 8.209], [6.694, 4.022, 10.21], [1.131, 5.75, 13.554], [0.643, 8.482, 5.571], [5.111, 9.277, 6.132], [0.287, 9.986, 6.13], [4.492, 8.036, 7.015], [2.027, 2.975, 5.47], [0.948, 0.635, 8.755], [1.867, 4.512, 7.431], [0.008, 2.02, 14.314], [8.595, 9.679, 22.247], [8.885, 6.192, 19.998], [4.714, 9.672, 23.733], [3.912, 6.088, 20.013], [10.107, 0.863, 19.581], [6.164, 9.815, 19.47], [10.327, 6.774, 16.004], [2.262, 2.567, 18.257], [3.723, 4.294, 17.988], [5.07, 8.143, 19.752], [0.76, 0.918, 23.344], [1.335, 8.01, 15.711], [7.48, 0.93, 21.964], [0.981, 6.214, 19.917], [3.657, 8.01, 18.421], [6.012, 0.925, 23.358], [7.839, 6.212, 18.011], [3.352, 6.163, 22.253], [7.926, 5.897, 16.11], [1.905, 9.665, 23.771], [0.868, 9.697, 19.874], [4.714, 6.167, 23.735], [0.955, 0.828, 17.928], [1.907, 6.163, 23.772], [1.52, 4.745, 14.803], [7.16, 6.179, 23.785], [1.91, 2.664, 23.771], [9.108, 4.392, 18.002], [4.764, 4.423, 21.77], [0.762, 7.916, 23.348], [4.76, 0.92, 21.772], [0.762, 4.416, 23.347], [2.328, 9.755, 18.413], [3.54, 2.714, 20.124], [4.717, 2.675, 23.726], [8.497, 0.904, 18.18], [7.681, 2.874, 18.368], [10.24, 7.962, 19.626], [0.526, 9.684, 15.241], [4.881, 4.206, 19.63], [3.095, 6.495, 16.435], [10.348, 4.48, 19.642], [10.007, 0.93, 21.76], [1.19, 7.912, 18.02], [10.012, 7.924, 21.764], [4.765, 7.915, 21.775], [9.965, 9.679, 23.718], [6.011, 4.425, 23.36], [8.598, 6.179, 22.253], [6.251, 7.539, 18.159], [7.482, 7.927, 21.967], [7.16, 2.676, 23.78], [7.157, 9.676, 23.777], [8.858, 9.646, 20.079], [2.439, 6.173, 18.426], [6.593, 4.768, 18.727], [2.234, 0.915, 21.956], [9.966, 6.173, 23.726], [8.826, 2.727, 20.088], [8.596, 2.68, 22.249], [3.35, 9.666, 22.254], [0.794, 2.645, 19.719], [7.572, 9.597, 17.969], [2.306, 2.558, 16.267], [10.009, 4.427, 21.764], [2.238, 7.914, 21.963], [7.482, 4.432, 21.969], [2.234, 4.415, 21.958], [3.796, 8.514, 11.762], [9.968, 2.675, 23.72], [6.013, 7.923, 23.362], [3.35, 2.667, 22.249], [3.506, 0.924, 18.253], [1.192, 4.556, 17.977], [4.421, 8.066, 16.537], [1.491, 0.942, 15.238], [8.868, 8.044, 18.086], [7.297, 4.008, 14.1], [4.816, 0.89, 19.73], [1.966, 9.057, 11.462], [5.761, 9.968, 16.773], [3.485, 4.353, 15.565], [5.733, 8.303, 12.565], [5.423, 2.237, 14.835], [6.008, 2.429, 19.332], [8.035, 8.631, 12.755], [8.561, 7.258, 14.495], [10.038, 4.661, 15.811], [1.746, 7.222, 13.903], [3.632, 9.65, 20.173], [2.877, 9.319, 16.405], [5.626, 8.154, 14.893]]}, "structure_after_r2SCAN": {"cell_angstrom": [10.5, 10.5, 29.0], "elements": "Si O O O O Si O Si O O O O O O O O Si O O O O Si Si O Si Si Si Si O O O O O O O O O Si O O O Si Si O O O Si O Si Si Si Si O O Si O O O O O O O Si Si O O Si Si O Si O O Hf O O O Hf O O Hf O Hf Hf Hf O O O Hf Hf Hf O O O O O O O O O O O Hf O Hf Hf O O O Hf Hf O Hf O Hf O O O O O Hf Hf O O O O O Hf O O O O Hf Hf O Hf O O O O O O O Hf Hf O O Sc Sc O O Sc Sc O Y Y O O O Y Y O O O O", "tags": "11111001100110100000000001110111011111111100100110011011011010110000000121211111112121121212121212212222112111111121222221222111221221112222122211111111111111111111", "positions_angstrom": [[4.402, 2.108, 10.626], [5.592, 2.813, 9.743], [9.993, 0.003, 12.564], [5.816, 10.296, 13.692], [8.09, 9.201, 15.437], [8.188, 0.898, 6.863], [1.486, 5.811, 5.215], [6.543, 9.5, 15.001], [2.166, 4.976, 12.166], [5.612, 6.841, 7.211], [10.018, 4.666, 8.474], [8.23, 3.399, 9.853], [7.635, 2.69, 16.132], [2.063, 1.444, 7.834], [8.908, 9.32, 10.276], [3.98, 1.221, 5.886], [5.26, 0.381, 6.457], [0.76, 6.857, 7.53], [5.217, 0.581, 8.057], [10.128, 4.132, 5.967], [8.543, 2.496, 7.19], [6.962, 6.324, 8.01], [1.515, 7.2, 6.124], [6.756, 0.891, 6.051], [4.861, 9.972, 9.165], [1.913, 4.224, 10.778], [9.642, 2.703, 10.388], [7.11, 2.478, 14.636], [9.312, 0.175, 5.889], [3.22, 0.683, 13.831], [6.314, 4.294, 11.609], [3.078, 3.083, 10.543], [3.102, 7.544, 6.337], [0.298, 8.252, 11.764], [4.164, 0.527, 10.207], [4.888, 1.886, 12.169], [6.263, 9.354, 9.87], [9.447, 1.387, 13.195], [1.567, 10.389, 10.042], [10.226, 1.627, 9.292], [6.528, 5.391, 9.286], [4.743, 1.093, 13.575], [1.259, 4.335, 5.928], [4.125, 8.691, 8.472], [1.778, 5.481, 9.726], [7.865, 5.227, 7.144], [2.407, 1.551, 6.204], [7.045, 6.356, 12.911], [6.423, 4.888, 13.105], [0.943, 5.465, 8.351], [9.067, 4.085, 7.223], [7.78, 9.179, 9.167], [5.041, 4.908, 13.9], [0.387, 9.993, 7.754], [9.474, 9.151, 11.791], [7.982, 1.292, 13.944], [1.448, 0.438, 5.508], [9.14, 2.224, 11.846], [10.144, 5.559, 13.295], [7.754, 7.709, 8.442], [0.452, 3.565, 10.774], [8.077, 10.421, 8.209], [6.71, 3.965, 10.104], [1.281, 5.639, 13.356], [0.643, 8.482, 5.571], [5.111, 9.277, 6.132], [0.287, 9.986, 6.13], [4.492, 8.036, 7.015], [2.027, 2.975, 5.47], [0.948, 0.635, 8.755], [1.867, 4.512, 7.431], [0.003, 2.001, 14.275], [8.992, 9.52, 21.908], [9.259, 6.03, 19.646], [5.111, 9.513, 23.394], [4.271, 5.942, 19.692], [10.449, 0.699, 19.228], [6.504, 9.66, 19.138], [10.432, 6.582, 15.712], [2.605, 2.414, 17.97], [4.109, 4.152, 17.639], [5.415, 7.982, 19.396], [1.157, 0.759, 23.005], [1.454, 7.826, 15.515], [7.877, 0.771, 21.624], [1.325, 6.081, 19.638], [3.991, 7.858, 18.068], [6.409, 0.766, 23.018], [8.19, 6.072, 17.634], [3.749, 6.004, 21.914], [8.046, 5.733, 15.74], [2.302, 9.506, 23.432], [1.217, 9.556, 19.527], [5.112, 6.008, 23.395], [1.277, 0.655, 17.534], [2.304, 6.004, 23.432], [1.583, 4.608, 14.605], [7.557, 6.02, 23.446], [2.307, 2.505, 23.431], [9.467, 4.235, 17.607], [5.162, 4.264, 21.43], [1.16, 7.757, 23.009], [5.158, 0.761, 21.433], [1.159, 4.256, 23.008], [2.676, 9.595, 18.084], [3.902, 2.564, 19.786], [5.114, 2.516, 23.387], [8.818, 0.763, 17.851], [8.022, 2.739, 18.071], [10.557, 7.813, 19.3], [0.676, 9.524, 15.026], [5.25, 4.058, 19.279], [3.256, 6.345, 16.145], [10.694, 4.322, 19.302], [10.404, 0.771, 21.421], [1.478, 7.734, 17.726], [10.409, 7.765, 21.425], [5.162, 7.756, 21.436], [10.362, 9.52, 23.379], [6.408, 4.266, 23.02], [8.995, 6.02, 21.913], [6.592, 7.37, 17.836], [7.88, 7.768, 21.628], [7.557, 2.517, 23.44], [7.554, 9.518, 23.437], [9.219, 9.5, 19.767], [2.762, 6.022, 18.169], [6.998, 4.637, 18.483], [2.631, 0.756, 21.617], [10.363, 6.014, 23.386], [9.19, 2.593, 19.757], [8.993, 2.521, 21.909], [3.748, 9.507, 21.915], [1.131, 2.438, 19.399], [7.865, 9.46, 17.613], [2.555, 2.402, 15.984], [10.406, 4.268, 21.424], [2.635, 7.755, 21.624], [7.879, 4.273, 21.629], [2.631, 4.256, 21.618], [3.898, 8.549, 11.628], [10.365, 2.516, 23.381], [6.41, 7.764, 23.022], [3.747, 2.508, 21.91], [3.834, 0.755, 17.927], [1.618, 4.366, 17.806], [4.613, 7.864, 16.146], [1.594, 0.796, 15.122], [9.169, 7.923, 17.765], [7.479, 3.847, 13.852], [5.168, 0.729, 19.386], [2.078, 9.19, 11.529], [5.99, 9.838, 16.492], [3.6, 4.236, 15.304], [5.874, 8.215, 12.281], [5.492, 2.131, 14.65], [6.347, 2.281, 18.999], [8.16, 8.659, 12.607], [8.749, 7.178, 14.2], [9.983, 4.371, 15.269], [1.892, 7.105, 13.695], [3.987, 9.487, 19.833], [3.098, 9.141, 16.075], [5.896, 8.047, 14.581]]}, "run_times": ["melt and quench of 2 cells with the learned potential PET-MAD, 64 runs (164 atoms): 2,066 to 5,312 s each on 4 vCPUs (AMD EPYC, Intel Xeon).", "r²SCAN relaxation, 128 runs (164 atoms): 88 to 698 s each on 16 vCPUs (AMD EPYC, Intel Xeon).", "HSE06 single point, 4 runs (164 atoms): 453 to 908 s each on 16 vCPUs (AMD EPYC, Intel Xeon)."]}